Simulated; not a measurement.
{"formula": "RbCl", "space_group": "Fm-3m", "property": "spin–orbit splittings at the band edges", "method": {"name": "r²SCAN with spin–orbit coupling", "program": "dft", "known_error": "In our tests on 11 semiconductors with no atom heavier than tellurium, r²SCAN's split-off energies were typically 5% under the measured ones (in Carrier and Wei, arXiv:cond-mat/0403409), while its gaps are usually too narrow, and its spin splittings have had only one test against measurement (Sakano et al., arXiv:1205.3005)."}, "notes": ["The bands, and so the gap, were made self-consistent with spin–orbit coupling, with no atom moved.", "The crystal has an inversion, which with time reversal keeps every level twofold, so no band's spins are split.", "The remaining notes are on the crystal's structure and ground state.", "The gap of a halide in r²SCAN+rVV10 is typically 25 to 35% too narrow, by our tests."], "values": {"r²SCAN_gap_without_the_coupling_eV": 5.65, "r²SCAN_gap_with_the_coupling_eV": 5.61, "valence_top_at": "Γ", "conduction_bottom_at": "Γ", "valence_split_off_energy_eV": 0.13, "valence_spin_splitting_meV": 0, "valence_spin_splitting_coefficient_α_eV_Å": 0, "conduction_spin_splitting_meV": 0, "conduction_spin_splitting_coefficient_α_eV_Å": 0}, "measured": ["The measured band gap is 8.5 eV, at an unstated temperature, taken here to be of the form with space group Fm-3m (quoted by Aguado et al., arXiv:cond-mat/9809176, 1998).", "A measured gap includes the effects of vibrations and of spin–orbit coupling, which usually narrow it, and an optical one is lower again by the exciton's binding. Where the gap is indirect, a value that isn't said to be direct or indirect may be the lowest direct gap.", "Measured: band gap 8.5 eV (NaCl structure).", "Measured: band gap 8.2 eV (NaCl type).", "Measured: band gap 8.5 eV (rock salt, mostly low-temperature values)."], "structure": {"cell": {"a": 6.547}, "sites": [["Rb", "4a", 0, 0, 0], ["Cl", "4b", 0.5, 0.5, 0.5]], "relaxed_in": "r²SCAN+rVV10", "starting_structure": "a measured one from the Crystallography Open Database"}, "ground_state": {"method": "r²SCAN+rVV10", "program": "dft", "energy_above_hull_meV_per_atom": 0, "magnetic_order": "none"}, "notes_on_the_results": {"notes": ["Without the coupling, the valence edge at Γ is a threefold level. With it, the edge there is fourfold, counting spins, and a twofold level lies 132 meV lower, which is the split-off energy.", "Without the coupling, the conduction edge isn't a threefold level that lies clear of the other bands, so it gets no split-off energy."]}, "run_times": {"this_property": ["r²SCAN single point, 2 runs (2 atoms): 3 s (5×5×5 k-mesh) and 4 s (8×8×8 k-mesh) on 4 vCPUs (AMD EPYC).", "r²SCAN single point with band energies, 2 runs (2 atoms, 5×5×5 k-mesh): 4 s (bands at 47 k-points) and 5 s (bands at 2 k-points) on 4 vCPUs (AMD EPYC).", "r²SCAN+SOC single point with band energies (2 atoms, 5×5×5 k-mesh, with a search for the band edges over many further k-points): 4 s on 4 vCPUs (AMD EPYC).", "Together these used 80 vCPU-seconds."]}}